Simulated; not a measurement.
{"formula": "Ca4Sb2O", "space_group": "I4/mmm", "property": "electronic permittivity and Born charges", "method": {"name": "HSE06 perturbation theory, with the ions held, on the structure from r²SCAN+rVV10", "program": "dft", "known_error": "In our tests of HSE06 on 19 crystals without moments, the electronic permittivity was typically 2% from the measured one, and at worst 35% too low."}, "notes": ["The indices and the reflectance, at normal incidence, hold well below the gap and above the vibrations, and the polarisability is by Clausius and Mossotti's relation. A single permittivity is a mean over directions, and the single index and the reflectance follow from the mean electronic permittivity. The principal indices are listed lowest first, and the birefringence is their spread.", "Tensors have x along a and y in the plane of a and b, and a Born tensor is that of the atom at its site's listed position, with a row for each direction of the field. An element's sites are numbered in the structure's order.", "The structure's stability wasn't tested in HSE06.", "The values leave out spin–orbit coupling.", "The remaining notes are on the crystal's structure and ground state.", "The gap in r²SCAN+rVV10 is typically 20 to 30% too narrow, by our tests.", "With spin–orbit coupling a gap in r²SCAN+rVV10 is usually too narrow, so it needn't be nearer the real one than the gap without."], "caution": "Some of these results are doubtful; see the notes after them.", "structure": {"cell": {"a": 4.669, "c": 16.207}, "sites": [["Ca", "4c", 0, 0.5, 0], ["Ca", "4e", 0, 0, 0.1651], ["Sb", "4e", 0, 0, 0.3607], ["O", "2a", 0, 0, 0]], "relaxed_in": "r²SCAN+rVV10", "starting_structure": "a measured one from the Crystallography Open Database"}, "values": {"electronic_permittivity": 7.41, "refractive_index": 2.72, "principal_refractive_indices": [2.666, 2.751, 2.751], "birefringence": 0.084, "reflectance_below_the_gap": 0.214, "electronic_polarisability_Å3_per_formula_unit": 28.7, "electronic_permittivity_tensor": [[7.57, 0, 0], [0, 7.57, 0], [0, 0, 7.11]], "born_charges_e": [{"site": "Ca1", "mean": 2.21, "tensor": [[2.58, 0, 0], [0, 1.87, 0], [0, 0, 2.19]]}, {"site": "Ca2", "mean": 2.33, "tensor": [[2.43, 0, 0], [0, 2.43, 0], [0, 0, 2.12]]}, {"site": "Sb", "mean": -2.95, "tensor": [[-2.97, 0, 0], [0, -2.97, 0], [0, 0, -2.9]]}, {"site": "O", "mean": -3.19, "tensor": [[-3.37, 0, 0], [0, -3.37, 0], [0, 0, -2.82]]}]}, "ground_state": {"method": "r²SCAN+rVV10", "program": "dft", "energy_above_hull_meV_per_atom": 0, "magnetic_order": "none"}, "notes_on_the_results": {"notes": ["The field's k-mesh was a little too coarse. So the response is corrected by two thirds of the change that r²SCAN shows from that mesh to a converged one, since HSE06's electronic permittivity changed by about that share in our tests. Uncorrected, its mean is 7.34.", "Where the gap without exact exchange is narrow or closed, as it is here, HSE06's electronic permittivity can be far off."]}, "run_times": {"this_property": ["HSE06 single point (7 atoms, 32 k-points): 2.9 min on 16 vCPUs (AMD EPYC).", "HSE06 DFPT permittivity and Born charges with their ground state, 2 runs (7 atoms): 5.4 min (32 k-points) and 19 min (147 k-points) on 16 vCPUs (AMD EPYC).", "r²SCAN DFPT permittivity and Born charges with their ground state (7 atoms, 147 k-points): 34 s on 16 vCPUs (AMD EPYC).", "r²SCAN DFPT permittivity and Born charges with their ground state (7 atoms, 100 k-points, 240-point k-mesh for the field's response in a reduced basis): 3.4 min on 4 vCPUs (AMD EPYC).", "Together these used 7.6 vCPU-hours."]}}